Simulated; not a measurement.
{"formula": "EuPdAl4Si2", "space_group": "P4/mmm", "property": "Mössbauer parameters", "of": {"nucleus": "151Eu"}, "method": {"name": "r²SCAN", "program": "dft", "known_error": "In our tests its isomer shifts missed 26 measured ones by 1.3 mm/s on average, of a range of 14."}, "notes": ["The parameters are for atoms at rest. Velocities are for the γ ray of 21.54 keV. The coupling is eQVzz, for the ground level's tabulated quadrupole moment Q of +903 mb (Stone, IAEA, INDC(NDS)-0833, 2021).", "The isomer shift is against EuF₃, from the density at the nucleus by a straight line that is fitted to the measured shifts of 26 sites. It spreads the shifts of Eu(II) about half as widely again as they are measured. For Eu(III) it has held only in oxides and a fluoride. Beside Cl and Br, r²SCAN left that ion partly divalent, and its shift 4 mm/s too low. We haven't compared this nucleus's calculated couplings with measured ones.", "Spin–orbit coupling is left out, which can move the gradients at and beside Eu. In our tests it moved some heavy elements' by next to nothing, and Bi's in Bi₂Se₃ by over half.", "The gradients are those of the magnetic state, whose order, uneven filling of the orbitals or slight distortion can give a site a gradient or an asymmetry that the structure's symmetry forbids.", "In a metal, Eu that is really trivalent or of intermediate valence can come out too nearly divalent, with a shift that is several mm/s too low.", "The remaining notes are on the crystal's structure and ground state.", "r²SCAN puts Eu's filled 4f levels too high, which narrows the gap of a compound of divalent Eu or closes it, and its volume can be 5% too small.", "r²SCAN can choose the wrong magnetic order in a metal."], "caution": "The crystal's structure or ground state is in some doubt; see the notes after the results.", "structure": {"cell": {"a": 4.248, "c": 8.041}, "sites": [["Eu", "1a", 0, 0, 0], ["Pd", "1b", 0, 0, 0.5], ["Al", "4i", 0, 0.5, 0.328], ["Si", "2h", 0.5, 0.5, 0.1448]], "relaxed_in": "r²SCAN", "starting_structure": "a guess, made by putting other elements into another crystal's structure, and relaxing or resizing it with learned potentials"}, "values": {"sites": {"Eu": {"isomer_shift_mm_per_s": -10.2, "quadrupole_coupling_mm_per_s": 5.65, "Vzz_1e21_V_per_m2": 4.49, "asymmetry": 0, "Vzz_axis": "along c"}}}, "ground_state": {"method": "r²SCAN", "program": "dft", "energy_above_hull_meV_per_atom": 0, "magnetic_order": "ferromagnetic", "kind_of_order_is_decided_in_this_method": false}, "notes_on_the_results": {"notes": ["No hyperfine field is given, since in our tests at Eu and Gd its contact part was 3 to 8 times the whole measured field.", "The remaining notes are on the crystal's structure and ground state.", "The magnetic order is undecided, since the lowest states are too close to rank with confidence."]}, "run_times": {"this_property": ["r²SCAN single point with electric field gradients, 2 runs (8 atoms, spin-polarised): 26 s (1,280 k-points) and 69 s (2,744 k-points) on 16 vCPUs (Intel Xeon)."]}}